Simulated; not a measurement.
{"formula": "Ba4WN4Cl2", "space_group": "P2_1/m", "property": "surface energy and band edges", "of": {"face": "(1 0 0)", "termination": "half a plane of Ba, with N at 0.29 Å beneath it as cut"}, "method": {"name": "r²SCAN+rVV10 on a slab, with HSE06 for the band edges that are marked so", "program": "dft", "known_error": "In our tests on ten faces, ionisation energies were on average 0.4 eV off in HSE06 and 0.8 in r²SCAN, and up to 1.1 and 1.7 too low (MgO), and seven faces' affinities 0.3 and 0.4 eV off on average, and up to 0.9 and 1.2; the surface energy is untested."}, "notes": ["The band edges are the crystal's own, and leave out the face's states in the gap.", "The cut leaves half of one plane on each side, and a face that ends in a whole plane can have very different values.", "The cut breaks 9.1 Ba–N (2.73 to 3.04 Å) and 6.1 Ba–Cl (3.26 to 3.29 Å) bonds per nm², for the two new faces together.", "The slab is bare and stoichiometric. A learned potential (PET-OMat) chose its cut and starting positions, from which r²SCAN+rVV10 relaxed it, with its middle held. A reconstruction may have been missed.", "The values leave out spin–orbit coupling.", "The remaining notes are on the crystal's structure and ground state.", "The gap in r²SCAN+rVV10 is typically 20 to 30% too narrow, by our tests."], "caution": "Some of these results are doubtful; see the notes after them.", "structure": {"cell": {"a": 8.435, "b": 6.151, "c": 10.679, "beta": 100.16}, "sites": [["Ba", "2e", -0.0021, 0.25, 0.3682], ["Ba", "2e", 0.2891, 0.25, 0.7105], ["Ba", "2e", 0.4411, 0.25, 0.3798], ["Ba", "2e", 0.8126, 0.25, 0.913], ["W", "2e", 0.7759, 0.25, 0.6007], ["N", "2e", 0.6109, 0.25, 0.6966], ["N", "2e", 0.9674, 0.25, 0.7171], ["N", "4f", 0.2398, 0.5026, 0.5028], ["Cl", "2e", 0.1614, 0.25, 0.1026], ["Cl", "2e", 0.6584, 0.25, 0.1613]], "relaxed_in": "r²SCAN+rVV10", "starting_structure": "a calculated one from the Materials Project", "slab": {"atoms": 66, "thickness_A": 24.9, "surface_cell": {"a": 6.15, "b": 10.68, "gamma": 90.0}}}, "values": {"surface_energy_J_per_m2": 0.61, "ionisation_energy_eV": 2.92, "electron_affinity_eV": 0.28, "ionisation_energy_hse06_eV": 3.29, "electron_affinity_hse06_eV": -0.01, "gap_at_face_eV": 2.14, "empty_surface_states_below_conduction_bottom_eV": 0.51, "tensile_surface_stress_averaged_over_directions_N_per_m": 0.6, "outer_atoms_move_out_from_slab_middle_A": {"Ba": -0.18}}, "ground_state": {"method": "r²SCAN+rVV10", "program": "dft", "energy_above_hull_meV_per_atom": 0, "magnetic_order": "none"}, "notes_on_the_results": {"notes": ["The lowest of the face's empty states lies only 0.79 eV under the vacuum level, and so may reach well outside the face.", "Another cut of this face gives 0.56 J/m²."]}, "run_times": {"this_property": ["The learned potential PET-OMat, first guess at the structure, which DFT may not use (22 atoms): 9 s on 4 vCPUs (AMD EPYC).", "The learned potential PET-OMat, screening and relaxations of candidate slabs, 3 runs (at most 128 atoms): from 98 s (1 face) to 10 min (14 faces) on 16 vCPUs (AMD EPYC), summing to 14 min.", "r²SCAN+rVV10 relaxation in a fixed cell, 9 runs (6 k-points, cell with vacuum): from 21 s (22 atoms, 6 steps) to 50 s (44 atoms, 7 steps) on 16 vCPUs, summing to 5.7 min.", "r²SCAN+rVV10 single point, 13 runs: from 10 s (22 atoms, 12 k-points, cell with vacuum) to 48 s (66 atoms, 8 k-points, cell with vacuum) on 16 vCPUs, summing to 4.8 min.", "r²SCAN+rVV10 single point, 3 runs: from 18 s (22 atoms, 4 k-points, cell with vacuum) to 45 s (44 atoms, 2 k-points, cell with vacuum) on 4 vCPUs, summing to 82 s.", "r²SCAN+rVV10 single point with band energies, 4 runs (cell with vacuum): from 40 s (44 atoms, 12 k-points, bands at 16 k-points) to 86 s (66 atoms, 8 k-points, bands at 14 k-points) on 16 vCPUs (AMD EPYC), summing to 4.4 min.", "r²SCAN+rVV10 single point with band energies, 2 runs (22 atoms, 18 k-points, bands at 1 k-point): 18 to 19 s each on 4 vCPUs (AMD EPYC).", "HSE06 single point with band energies (22 atoms, 18 k-points, bands at 1 k-point): 18 s on 16 vCPUs (AMD EPYC).", "HSE06 single point, 4 runs (cell with vacuum): from 34 s (22 atoms, 4 k-points) to 68 s (44 atoms, 4 k-points) on 16 vCPUs (AMD EPYC), summing to 3.3 min.", "Together these used 8.9 vCPU-hours.", "These runs were for 5 cuts of its faces together."]}}